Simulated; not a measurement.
{"formula": "Pa2Br8Cl", "space_group": "C2/m", "property": "relaxed structure and formation energy", "method": {"name": "r²SCAN+rVV10", "program": "dft", "known_error": "On compounds of Pa to Cm in our tests, with or without rVV10, it missed over 50 measured formation enthalpies by 0.07 to 0.08 eV per atom and 147 volumes by 2.2% on average. Its competing phases and elements may have used any of our builds. Put on one zero, their energies agreed within 0.13 meV per atom in nine of ten, but about one magnetic run in fifty ended in another state."}, "notes": ["The values with spin–orbit coupling rest on a further run, with no atom moved and the spins started along c. All the others leave it out. With Pa to Cm we haven't tested the coupling's effect on the formation energy against measurement, and it can differ much between functionals and between programs.", "The hull is built from a list of measured and predicted phases of these elements, in the same method. Most of those were relaxed by a learned potential and then loosely by DFT, which in a few left the potential's cell as it was.", "In our tests the cohesive energies of Th to Cm missed by up to 1 eV per atom.", "A label such as Br1 counts that element's sites, in the structure's order.", "Our list of phases has no other structure of this formula, so none was compared.", "Few compounds of Pa have been made, so a missing competing phase is likelier than usual.", "A partly filled 5f shell has several states in r²SCAN, and a calculation can end in one that is up to 0.1 eV per atom above the lowest, with another gap and another ranking of the magnetic orders.", "The moments on protactinium are the spins alone, without the orbital moment, which opposes the spin and is usually as large or larger. The real moments on protactinium, and their order, may be quite different, or they may vanish.", "Protactinium has no stable isotope, so this crystal is radioactive.", "r²SCAN+rVV10 can choose the wrong magnetic order, or give one to a crystal that really has none."], "caution": "Some of these results are doubtful; see the notes after them.", "structure": {"cell": {"a": 8.169, "b": 12.231, "c": 8.362, "beta": 64.97}, "sites": [["Pa", "4i", 0.1944, 0, 0.2039], ["Br", "4i", 0.1835, 0, 0.5567], ["Br", "4i", 0.5595, 0, 0.1705], ["Br", "8j", 0.1932, 0.2163, 0.2329], ["Cl", "2a", 0, 0, 0]], "relaxed_in": "r²SCAN+rVV10", "before_relaxation": {"source": "a calculated one from the Alexandria database", "space_group": "C2/m", "cell": {"a": 9.275, "b": 12.906, "c": 8.889, "beta": 90.76}, "sites": [["Pa", "4i", 0.1112, 0, 0.2863], ["Br", "4i", 0.1831, 0, 0.6], ["Br", "4i", 0.3879, 0, 0.2098], ["Br", "8j", 0.0972, 0.207, 0.2816], ["Cl", "2a", 0, 0, 0]]}}, "values": {"formation_energy_eV_per_atom": -1.668, "energy_above_hull_meV_per_atom": 21, "cohesive_energy_eV_per_atom": 4.11, "band_gap_eV": 0.09, "gap_is_direct": true, "least_direct_gap_eV": 0.09, "density_g_per_cm3": 4.99, "volume_Å3_per_atom": 34.41, "magnetic_order": "ferromagnetic", "kind_of_order_is_decided_in_this_method": false, "net_moment_μB_per_formula_unit": 1.0, "formation_energy_with_spin_orbit_eV_per_atom": -1.676, "band_gap_with_spin_orbit_eV": 0.0, "dimensions_of_bonding": 2, "is_polar": false, "nearest_neighbours_Å": {"Pa–Br": 2.66, "Pa–Cl": 2.78}, "neighbours": {"Pa": "6 Br at 2.66 to 2.92 Å and 1 Cl at 2.78 Å [PaBr₆Cl pentagonal bipyramid]", "Br1": "2 Pa at 2.88 and 2.91 Å (106° apart)", "Br2": "2 Pa at 2.88 and 2.92 Å (109° apart)", "Br3": "1 Pa at 2.66 Å", "Cl": "2 Pa at 2.78 Å (180° apart)"}, "lowest_mixture_of_other_formulas": [{"formula": "PaBr5", "space_group": "P2_1/c", "share_of_atoms": 0.545, "formation_energy_eV_per_atom": -1.562, "structure_is_from": "the Materials Project"}, {"formula": "PaBr4", "space_group": "I4_1/a", "share_of_atoms": 0.341, "formation_energy_eV_per_atom": -1.688, "structure_is_by_analogy": true}, {"formula": "PaCl4", "space_group": "I4_1/a", "share_of_atoms": 0.114, "formation_energy_eV_per_atom": -2.297, "structure_is_by_analogy": true}], "energy_above_that_mixture_meV_per_atom": 21}, "notes_on_the_results": {"notes": ["DFT reaches this structure both by itself and after a learned potential has taken the relaxation's first steps. No distortion of lower symmetry was looked for, except any that an order of spins or orbitals brings, so the crystal may be unstable against one.", "The crystal's relaxation moved far from the starting structure.", "Through its 6 Br and 1 Cl, Pa shares edges with 2 Pa, and a corner with 1 Pa.", "The strongest bonds, judged by their lengths, form layers, and the shortest contact between those is Br–Br at 3.70 Å.", "The formation energy is relative to tetragonal Pa, solid Br₂ and Cl₂ molecules.", "The PaBr₄ in the mixture lies 4 meV per atom below a measured form, which is in space group I4_1/amd (COD 1527192).", "The PaCl₄ in the mixture lies 2 meV per atom below a measured form, which is in space group I4_1/amd (COD 4031206).", "The magnetic order is undecided, since the runs disagree on how the lowest states rank.", "The band gap is direct, at the zone-boundary point k = (0, 1, 0.5). Both edges of the gap belong to the majority spin. r²SCAN puts the filled 5f levels of protactinium too high and the empty ones too low, so the real gap may be much wider than r²SCAN's, as it was by 1.5 to 2 eV in our tests of three dioxides. Here k is in the reciprocal axes of the conventional cell.", "With spin–orbit coupling any gap is at most 0.02 eV."]}, "run_times": {"relaxation_and_ground_state": ["The learned potential PET-MAD, first guess at the structure, which DFT may not use (11 atoms): 23 s on 4 vCPUs (AMD EPYC).", "r²SCAN+rVV10 single point, 8 runs (11 atoms): from 9 s (32 k-points, spin-polarised, light settings) to 23 s (3×3×3 k-mesh, spin-polarised) on 4 vCPUs, summing to 2.1 min.", "r²SCAN+rVV10 single point, 34 runs (spin-polarised): from 5 s (22 atoms, 16 k-points, light settings) to 36 s (22 atoms, 40 k-points, light settings) on 16 vCPUs, summing to 7.2 min.", "r²SCAN+rVV10 relaxation, 21 runs (spin-polarised): from 6 s (11 atoms, 3×3×3 k-mesh, 2 steps) to 2.2 min (22 atoms, 120 k-points, 2 steps) on 16 vCPUs, summing to 14 min.", "r²SCAN+rVV10 relaxation, 2 runs (11 atoms, 60 k-points, spin-polarised): 17 min (22 steps) and 20 min (26 steps) on 16 vCPUs (Intel Xeon).", "r²SCAN+rVV10 single point with band energies, 3 runs (11 atoms, spin-polarised): from 6 s (36 k-points, bands at 15 k-points) to 29 s (96 k-points, bands at 110 k-points) on 16 vCPUs, summing to 53 s.", "r²SCAN+rVV10+SOC single point with band energies (11 atoms, 36 k-points, bands at 15 k-points): 18 s on 16 vCPUs (AMD EPYC).", "Together these used 16 vCPU-hours."]}}